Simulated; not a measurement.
{"formula": "Cs6H2ClF3", "space_group": "C2/m", "property": "effective masses", "method": {"name": "r²SCAN+rVV10 without spin–orbit coupling or phonons, as the bare bands' conductivity masses, averaged over each edge's carriers at 300 K", "program": "The DFT code and BoltzTraP2 26.3.1", "known_error": "We have no test on bands as narrow as its holes', whose masses depend strongly on the functional, and whose real carriers often hop as small polarons, while in our tests the electrons' masses of 12 semiconductors were 8% off HSE06's."}, "notes": ["A carrier's mass is the harmonic mean over directions.", "The distance to the next band is the least at one k-point, among the states within 0.1 eV of the edge.", "A density-of-states mass gives the effective density of states at 300 K, and can lie under the conductivity mass where a band isn't parabolic.", "Values are capped at 50 mₑ. A heavier mass is only rough, and the interpolation's noise can make it far too light.", "Coordinates of k are in the reciprocal axes of the conventional cell.", "The remaining notes are on the crystal's structure and ground state.", "The gap in r²SCAN+rVV10 is typically 20 to 30% too narrow, by our tests."], "caution": "Some of these results are doubtful; see the notes after them.", "values": {"electron_mass_mₑ": 0.81, "electron_masses_by_direction_mₑ": {"along b": 0.67, "at 19° from [10−1]": 0.84, "at 22° from [101]": 0.98}, "electron_density_of_states_mass_mₑ": 1.3, "effective_density_of_conduction_states_at_300_K_per_cm3": 3.9e+19, "conduction_bottom_at": "zone-boundary point k = (1, 0, 0)", "distance_to_the_next_conduction_band_eV": 0.04, "hole_mass_mₑ": 19, "hole_masses_by_direction_mₑ": {"along b": 9.0, "at 5° from c": 28, "at 5° from the normal to the bc plane": "over 50"}, "hole_density_of_states_mass_mₑ": 16, "effective_density_of_valence_states_at_300_K_per_cm3": 1.6e+21, "valence_top_at": "near k = (0.43, 0.43, 0.44)", "distance_to_the_next_valence_band_eV": 0.0}, "structure": {"cell": {"a": 19.31, "b": 4.375, "c": 8.909, "beta": 104.35}, "sites": [["Cs", "4i", 0.1635, 0, 0.5909], ["Cs", "4i", 0.1772, 0, 0.0783], ["Cs", "4i", 0.4958, 0, 0.2785], ["H", "4i", 0.3317, 0, 0.6648], ["Cl", "2a", 0, 0, 0], ["F", "2c", 0, 0, 0.5], ["F", "4i", 0.3348, 0, 0.1711]], "relaxed_in": "r²SCAN+rVV10", "starting_structure": "a calculated one from the Alexandria database"}, "ground_state": {"method": "r²SCAN+rVV10", "program": "dft", "energy_above_hull_meV_per_atom": 29, "magnetic_order": "none"}, "notes_on_the_results": {"notes": ["Holes, whose edge lies at a point near k = (0.43, 0.43, 0.44): 8.98 mₑ along b, 27.8 at 5° from c and 70 at 5° from the normal to the bc plane, with a harmonic mean of 18.6. Their density-of-states mass, with all bands and valleys, is 16.1 mₑ. At the edge's own wavevector, the next band lies 0.04 eV lower. Among the states within 0.1 eV of the edge, that vertical distance falls to zero.", "HSE06 puts the conduction bottom at zone-boundary point k = (1, 0, −0.5), so the electrons' masses may differ from these."]}, "run_times": {"this_property": ["r²SCAN+rVV10 single point with band energies, 6 runs (12 atoms, 24 k-points): from 6 s (bands at 50 k-points) to 20 s (bands at 285 k-points) on 16 vCPUs, summing to 74 s.", "r²SCAN+rVV10 single point with band energies (12 atoms, 24 k-points, bands at 2 k-points): 19 s on 4 vCPUs (Intel Xeon).", "BoltzTraP2, band interpolation and Boltzmann transport (12 atoms, 6 bands, 672 irreducible k-points): 21 s on 4 vCPUs (AMD EPYC).", "Together these used 22 vCPU-minutes."]}}